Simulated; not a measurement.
{"formula": "Y5Br8", "space_group": "C2/m", "property": "electric field gradients and quadrupole couplings", "method": {"name": "r²SCAN+rVV10", "program": "dft", "known_error": "In our tests on 74 crystals, 83 quadrupole couplings of various elements lay typically 10% from the measured ones, and within 25% four times in five, though small ones can be far off."}, "notes": ["The gradients are for atoms at rest. Vzz is the tensor's principal value of largest size. A coupling is the size of eQVzz/h, for the isotope's tabulated quadrupole moment Q (Stone, IAEA, INDC(NDS)-0833, 2021). A site's number counts its element's sites in the structure's order."], "caution": "Some of these results are doubtful; see the notes after them.", "structure": {"cell": {"a": 20.41, "b": 3.901, "c": 14.767, "beta": 136.01}, "sites": [["Y", "2a", 0, 0, 0], ["Y", "4i", 0.125, 0, 0.6338], ["Y", "4i", 0.4871, 0, 0.6518], ["Br", "4i", 0.0353, 0, 0.2247], ["Br", "4i", 0.2974, 0, 0.4173], ["Br", "4i", 0.318, 0, 0.1708], ["Br", "4i", 0.3584, 0, 0.8846]], "relaxed_in": "r²SCAN+rVV10", "starting_structure": "a guess, made by putting other elements into another crystal's structure, and relaxing or resizing it with learned potentials"}, "values": {"sites": {"Y1": {"Vzz_1e21_V_per_m2": 5.51, "asymmetry": 0.41}, "Y2": {"Vzz_1e21_V_per_m2": 2.15, "asymmetry": 0.08}, "Y3": {"Vzz_1e21_V_per_m2": -3.7, "asymmetry": 0.36}, "Br1": {"Vzz_1e21_V_per_m2": 9.9, "asymmetry": 0.97, "isotope": "79Br", "quadrupole_coupling_size_MHz": 73.9, "highest_NQR_line_MHz": 42.4}, "Br2": {"Vzz_1e21_V_per_m2": 5.23, "asymmetry": 0.63, "Vzz_axis": "along a", "isotope": "79Br", "quadrupole_coupling_size_MHz": 39.1, "highest_NQR_line_MHz": 20.8}, "Br3": {"Vzz_1e21_V_per_m2": 5.46, "asymmetry": 0.54, "Vzz_axis": "at 61° to its shortest bond (to Y)", "isotope": "79Br", "quadrupole_coupling_size_MHz": 40.8, "highest_NQR_line_MHz": 21.4}, "Br4": {"Vzz_1e21_V_per_m2": 9.88, "asymmetry": 1.0, "isotope": "79Br", "quadrupole_coupling_size_MHz": 73.7, "highest_NQR_line_MHz": 42.5}}}, "ground_state": {"method": "r²SCAN+rVV10", "program": "dft", "energy_above_hull_meV_per_atom": 54, "magnetic_order": "none"}, "notes_on_the_results": {"notes": ["By Löwdin's projections, Br1's p orbital along the axis of Vzz holds 1.74 electrons, and the two across it 1.84 each on average; Br3's p orbital along the axis of Vzz holds 1.76 electrons, and the two across it 1.79 each on average; Br4's p orbital along the axis of Vzz holds 1.76 electrons, and the two across it 1.83 each on average. These counts move charge from anions to cations, so they compare only between sites with like neighbours, and to about 0.03 electron. In our tests an imbalance of under 0.2 electron followed the gradient poorly.", "At Y1, Y2 and Y3, a coarser mesh of k-points may change the gradient by up to a quarter, or by 0.04 × 10²¹ V/m² where it is small.", "Where the asymmetry is near 1, Vzz's sign and axis say little.", "The remaining notes are on the crystal's structure and ground state.", "The crystal's relaxation moved far from the starting structure.", "The crystal's strongest bonds, judged by their lengths, formed layers before its relaxation, and now form a three-dimensional network.", "Started from a learned potential's guess instead, DFT relaxes the crystal into another form, with space group C2/m and 30.77 Å³ per atom, which is 5 meV per atom lower, and which the energy above the hull doesn't count."]}, "run_times": {"this_property": ["r²SCAN+rVV10 single point with electric field gradients, 2 runs (13 atoms): 19 s (540 k-points) and 23 s (240 k-points) on 16 vCPUs.", "r²SCAN+rVV10 single point (13 atoms, 240 k-points): 30 s on 16 vCPUs (Intel Xeon).", "Together these used 19 vCPU-minutes."]}}